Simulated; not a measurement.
{"formula": "CaMg14Al", "space_group": "Amm2", "property": "Bader charges", "method": {"name": "r²SCAN, with Bader's analysis of an all-electron density by linearised augmented plane waves (LAPW), on the structure that was relaxed by PAW", "program": "The DFT code, after a first analysis in the DFT code", "known_error": "LAPW is used since a first analysis by PAW showed a very flat density between the atoms. There a small change of the density can create, remove or multiply the electrons outside the atoms, and the DFT code warns that even a small error or strain can change an atom's charge by over 1 e. We give no figure for LAPW's own error, and these values are for one functional, one volume and one k-mesh, and for its default basis. A larger basis can still change or remove a faint maximum."}, "notes": ["Sites are numbered by element in the order of the structure's list, and are given only where an element's atoms differ by 0.05 e or more.", "A Bader charge is not an oxidation state: in a salt it's usually smaller, and in an alloy it also counts how the atoms share the space.", "Our own script averages the atoms' charges, and gives any maximum of the density on a bond between two like atoms of a non-metal or metalloid to those atoms.", "Electrons between the atoms, as in an electride, count as an atom's unless the density has a maximum there."], "caution": "The crystal's structure or ground state is in some doubt; see the notes after the results.", "values": {"mean_charges_e": {"Ca": 1.17, "Mg": 0.14, "Al": -2.77}, "charges_of_unlike_sites_e": {"Mg1": -0.46, "Mg2": 0.2, "Mg3": 0.67, "Mg4": -0.25, "Mg5": 0.32, "Mg6": 0.03, "Mg7": 0.17}, "mean_basin_volumes_Å3": {"Ca": 15.4, "Mg": 21.5, "Al": 49.2}, "electrons_outside_the_atoms_per_formula_unit": 0.38}, "structure": {"cell": {"a": 10.329, "b": 6.374, "c": 11.23}, "sites": [["Ca", "2a", 0, 0, 0], ["Mg", "2b", 0.5, 0, 0.005], ["Mg", "2b", 0.5, 0, 0.5027], ["Mg", "4c", 0.2376, 0, 0.3423], ["Mg", "4c", 0.2588, 0, 0.8367], ["Mg", "4d", 0, 0.2427, 0.7493], ["Mg", "4e", 0.5, 0.2457, 0.2548], ["Mg", "8f", 0.2536, 0.247, 0.59], ["Al", "2a", 0, 0, 0.5132]], "relaxed_in": "r²SCAN", "starting_structure": "a calculated one from the Alexandria database"}, "ground_state": {"method": "r²SCAN", "program": "dft", "energy_above_hull_meV_per_atom": 55, "magnetic_order": "none"}, "notes_on_the_results": {"notes": ["The density has maxima away from the nuclei, whose 0.38 electrons per formula unit belong to no atom.", "The cell's one such maximum is faint: on the way to a nearby nucleus the density falls by only 0.39%. The charges of a formula unit's atoms add up to the electrons outside the atoms, and so depend on it too.", "Without the faint maxima, the charge of one of Mg's sites would be about 0.19 e lower, by a rough estimate that shares each maximum equally among its nearest atoms.", "No other run in this record confirms LAPW's figures.", "The remaining notes are on the crystal's structure and ground state.", "Learned potentials relaxed some other structures of this formula and put them higher, and DFT didn't calculate them, so one may still be lower."]}, "run_times": {"this_property": ["r²SCAN single point with Bader charges (16 atoms, 648 k-points): 43 s on 16 vCPUs (AMD EPYC).", "r²SCAN all-electron LAPW single point with Bader charges (16 atoms, 648 k-points): 6.4 min on 4 vCPUs (Intel Xeon).", "Together these used 37 vCPU-minutes."]}}